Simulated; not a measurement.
{"formula": "Y6Cu5Al", "space_group": "Cmmm", "property": "orbital make-up of the electronic states", "method": {"name": "r²SCAN, with Löwdin's projections of the states", "program": "our DFT code", "known_error": "In our tests on 61 crystals, our DFT code and VASP agreed within 0.05 eV on a centre and 1 point on a share nine times in ten, but another choice of orbitals often changes a share by 10 to 60% of itself, and typically moves a centre by 0.1 eV, or by 0.3 for an early metal's d and 0.7 for a metal's p."}, "notes": ["Our DFT code projects the states on free atoms' orbitals, made orthogonal by Löwdin's method, and our own script averages over energy, so counts and shares are approximate.", "A shell's centre is the mean energy of the middle 80% of its filled states, over all its element's atoms, and its marks are the means around their 10% and 90% points. Its count includes its share of the bonds, so a formally empty shell has one too.", "Energies are from the Fermi level, and states are counted down to −12 eV, or −17 for Y 4d and Al 3p. A shell may have gaps between its marks, so its centre is a mean and needn't be a level. Weight in a distant band can pull a mark far out, and the centre too.", "Densities of states are of both spins, and are converged to about 5%, except beside narrow peaks and in dips. Those at the Fermi level are averaged over about 0.1 eV, so beside a steep edge they take in its tail.", "The rest of the states lies in shells that aren't named, such as most elements' outer s, or in no orbital, as between the atoms. Most metals' empty p shells aren't projected on, so their neighbours' counts and shares take in part of that weight.", "The d shell of Y is wide enough to take in part of the neighbours' states, so its weight in the filled states and at the Fermi level can be too high."], "values": {"filled_shells": {"Y 4d": {"electrons_per_atom": 2.2, "centre_eV": -2.02, "lower_mark_eV": -4.1, "upper_mark_eV": -0.3}, "Cu 3d": {"electrons_per_atom": 9.7, "centre_eV": -3.16, "lower_mark_eV": -3.5, "upper_mark_eV": -2.7}, "Al 3p": {"electrons_per_atom": 2.5, "centre_eV": -1.98, "lower_mark_eV": -4.3, "upper_mark_eV": -0.5}}, "states_at_the_fermi_level_per_eV_per_atom": 0.55, "mean_states_per_eV_per_atom_in_ranges_from_the_fermi_level": {"−1.5 to 0 eV": 0.6, "−0.3 to 0 eV": 0.51, "0 to 0.3 eV": 0.71, "0 to 1.5 eV": 0.71}, "shares_at_the_fermi_level_percent": {"Y 4d": 64, "Al 3p": 7, "Cu 3d": 6, "the rest": 22}, "states_at_the_fermi_level_per_eV_per_atom_of_its_element": {"Y 4d": 0.7, "Cu 3d": 0.082, "Al 3p": 0.48}}, "structure": {"cell": {"a": 4.904, "b": 14.818, "c": 7.038}, "sites": [["Y", "4k", 0, 0, 0.2395], ["Y", "8n", 0, 0.3301, 0.2478], ["Cu", "2b", 0.5, 0, 0], ["Cu", "4i", 0, 0.1678, 0], ["Cu", "4j", 0, 0.154, 0.5], ["Al", "2c", 0.5, 0, 0.5]], "relaxed_in": "r²SCAN", "starting_structure": "a calculated one from the Alexandria database"}, "ground_state": {"method": "r²SCAN", "program": "our DFT code", "energy_above_hull_meV_per_atom": 34, "magnetic_order": "none"}, "notes_on_the_results": {"notes": ["Within 1.5 eV of the Fermi level the density of states, per eV and atom and averaged over about 0.1 eV, is highest (1.32) at +0.65 eV. It stays above half of that from +0.08 to +0.83 eV. Within 1.5 eV of the Fermi level it is lowest (0.17) at +1.05 eV."]}, "run_times": {"this_property": ["Our DFT code, r²SCAN single point with density of states (12 atoms, 320 k-points, 1,960-point k-mesh for the density of states): 59 s on 16 vCPUs (AMD EPYC)."]}}